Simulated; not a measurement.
{"formula": "Y4GaSe2S", "space_group": "P2/m", "property": "orbital make-up of the electronic states", "method": {"name": "r²SCAN, with Löwdin's projections of the states", "program": "our DFT code", "known_error": "In our tests on 61 crystals, our DFT code and VASP agreed within 0.05 eV on a centre and 1 point on a share nine times in ten, but another choice of orbitals often changes a share by 10 to 60% of itself, and typically moves a centre by 0.1 eV, or by 0.3 for an early metal's d and 0.7 for a metal's p."}, "notes": ["Our DFT code projects the states on free atoms' orbitals, made orthogonal by Löwdin's method, and our own script averages over energy, so counts and shares are approximate.", "A shell's centre is the mean energy of the middle 80% of its filled states, over all its element's atoms, and its marks are the means around their 10% and 90% points. Its count includes its share of the bonds, so a formally empty shell has one too.", "Energies are from the Fermi level, and states are counted down to −17 eV. A shell may have gaps between its marks, so its centre is a mean and needn't be a level. Weight in a distant band can pull a mark far out, and the centre too.", "Densities of states are of both spins, and are converged to about 5%, except beside narrow peaks and in dips. Those at the Fermi level are averaged over about 0.1 eV, so beside a steep edge they take in its tail.", "The rest of the states lies in shells that aren't named, such as most elements' outer s, or in no orbital, as between the atoms. Most metals' empty p shells aren't projected on, so their neighbours' counts and shares take in part of that weight.", "The d shell of Y is wide enough to take in part of the neighbours' states, so its weight in the filled states and at the Fermi level can be too high.", "These states are calculated without spin–orbit coupling, which would split Se 4p."], "values": {"filled_shells": {"Y 4d": {"electrons_per_atom": 2.0, "centre_eV": null, "lower_mark_eV": null, "upper_mark_eV": -0.5}, "Ga 4s": {"electrons_per_atom": 1.2, "centre_eV": -6.2, "lower_mark_eV": -7.0, "upper_mark_eV": -4.7}, "Ga 4p": {"electrons_per_atom": 2.5, "centre_eV": -1.31, "lower_mark_eV": -3.4, "upper_mark_eV": -0.6}, "Se 4p": {"electrons_per_atom": 4.6, "centre_eV": -4.73, "lower_mark_eV": -5.9, "upper_mark_eV": -3.9}, "S 3p": {"electrons_per_atom": 4.7, "centre_eV": -5.17, "lower_mark_eV": -6.1, "upper_mark_eV": -4.3}}, "states_at_the_fermi_level_per_eV_per_atom": 0.39, "mean_states_per_eV_per_atom_in_ranges_from_the_fermi_level": {"−1.5 to 0 eV": 0.47, "−0.3 to 0 eV": 0.3, "0 to 0.3 eV": 0.39, "0 to 1.5 eV": 0.47}, "shares_at_the_fermi_level_percent": {"Y 4d": 75, "Ga 4p": 14, "Se 4p": 5, "S 3p": 2, "the rest": 5}, "states_at_the_fermi_level_per_eV_per_atom_of_its_element": {"Y 4d": 0.58, "Ga 4s": 0.003, "Ga 4p": 0.42, "Se 4p": 0.074, "S 3p": 0.049}}, "structure": {"cell": {"a": 7.052, "b": 4.022, "c": 7.124, "beta": 109.03}, "sites": [["Y", "2m", 0.2512, 0, 0.7658], ["Y", "2n", 0.2452, 0.5, 0.2392], ["Ga", "1a", 0, 0, 0], ["Se", "1f", 0, 0.5, 0.5], ["Se", "1g", 0.5, 0, 0.5], ["S", "1e", 0.5, 0.5, 0]], "relaxed_in": "r²SCAN", "starting_structure": "a calculated one from the Alexandria database"}, "ground_state": {"method": "r²SCAN", "program": "our DFT code", "energy_above_hull_meV_per_atom": 22, "magnetic_order": "none"}, "notes_on_the_results": {"notes": ["Part of Y 4d lies far down, among the s bands, which pull its lower mark down to −9.3 eV, and can pull its centre too, which comes out at −3.22 eV, so neither is given as a value.", "Within 1.5 eV of the Fermi level the density of states, per eV and atom and averaged over about 0.1 eV, is highest (0.79) at −1.10 eV. It stays above half of that from −1.68 to −0.88 eV, which reaches beyond those 1.5 eV. Within 1.5 eV of the Fermi level it is lowest (0.20) at −0.40 eV."]}, "run_times": {"this_property": ["Our DFT code, r²SCAN single point with density of states (8 atoms, 324 k-points, 1,600-point k-mesh for the density of states): 35 s on 16 vCPUs (AMD EPYC)."]}}